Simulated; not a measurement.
{"formula": "ScFeGa", "space_group": "Imma", "property": "Bader charges", "method": {"name": "r²SCAN, with Bader's analysis of the density", "program": "our DFT code", "known_error": "In our tests on over 100 crystals, our DFT code's and VASP's mean charges of an element differed by 0.01 e in the median, and by about 0.3 e at most, in perchlorates, where our DFT code's match a calculation with all the electrons."}, "notes": ["A Bader charge is not an oxidation state: in a salt it's usually smaller, and in an alloy it also counts how the atoms share the space.", "Our own script averages the atoms' charges, and gives any maximum of the density on a bond between two like atoms of a non-metal or metalloid to those atoms.", "Electrons between the atoms, as in an electride, count as an atom's unless the density has a maximum there.", "The remaining notes are on the crystal's structure and ground state.", "r²SCAN puts the magnetic metals Cr, Fe and Co too low in energy beside many of their compounds, so one that has been made can seem unstable, most of all where that element is among its competing phases.", "r²SCAN can give a metal moments that are too large, or that the real one lacks, and can choose the wrong order."], "structure": {"cell": {"a": 5.059, "b": 5.204, "c": 7.193}, "sites": [["Sc", "4e", 0, 0.25, 0.6164], ["Fe", "4c", 0.25, 0.25, 0.25], ["Ga", "4a", 0, 0, 0]], "relaxed_in": "r²SCAN", "starting_structure": "a calculated one from the Alexandria database"}, "values": {"mean_charges_e": {"Sc": 1.44, "Fe": -0.62, "Ga": -0.82}, "mean_basin_volumes_Å3": {"Sc": 11.7, "Fe": 16.9, "Ga": 18.8}}, "ground_state": {"method": "r²SCAN", "program": "our DFT code", "energy_above_hull_meV_per_atom": 35, "magnetic_order": "ferromagnetic"}, "run_times": {"this_property": ["Our DFT code, r²SCAN single point with Bader charges (6 atoms, 1,024 k-points, spin-polarised): 23 s on 16 vCPUs (AMD EPYC)."]}}